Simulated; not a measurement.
{"formula": "TaCo2", "space_group": "P6_3/mmc", "property": "magnetic ordering temperature, exchange couplings and magnons", "method": {"name": "r²SCAN linear response, with a classical Monte Carlo", "program": "The DFT code and UppASD 6.0.2"}, "notes": ["The spins are turned slightly, with all the electrons free to relax, and the energy is mapped on E = −Σ J e·e over pairs of unit vectors, so a positive J favours parallel spins.", "The Curie–Weiss temperature is much rougher than an ordering temperature, and can have the wrong sign where couplings compete.", "A coupling's neighbours are the number of such pairs that an atom of its first site has, on average.", "An element's sites are numbered as they come in the structure.", "The values leave out spin–orbit coupling.", "The remaining notes are on the crystal's structure and ground state.", "r²SCAN puts the magnetic metals Cr, Fe and Co too low in energy beside many of their compounds, so one that has been made can seem unstable, most of all where that element is among its competing phases.", "r²SCAN can give a metal moments that are too large, or that the real one lacks, and can choose the wrong order."], "caution": "Some of these results are doubtful; see the notes after them.", "values": {"curie_temperature_K": 715, "mean_field_temperature_K": 1010, "curie_weiss_temperature_K": 994, "model_keeps_the_order": true, "magnon_bandwidth_meV": 499, "spin_wave_stiffness_meV_Å2": 365, "exchange_stiffness_pJ_per_m": 12, "mean_spins_with_what_they_induce_μB": {"Co1": 1.71, "Co2": 1.56}, "chief_couplings": [{"pair": "Co2–Co2", "distance_Å": 2.34, "neighbours": 2, "J_meV": 53.0}, {"pair": "Co2–Co2", "distance_Å": 2.44, "neighbours": 2, "J_meV": 11.5}, {"pair": "Co2–Co2", "distance_Å": 4.14, "neighbours": 4, "J_meV": 8.6}, {"pair": "Co2–Co2", "distance_Å": 4.14, "neighbours": 4, "J_meV": 2.7}, {"pair": "Co2–Co2", "distance_Å": 4.78, "neighbours": 4, "J_meV": -11.9}, {"pair": "Co2–Co2", "distance_Å": 4.78, "neighbours": 2, "J_meV": 3.0}, {"pair": "Co1–Co2", "distance_Å": 2.4, "neighbours": 6, "J_meV": 37.3}, {"pair": "Co1–Co2", "distance_Å": 4.12, "neighbours": 12, "J_meV": 4.2}, {"pair": "Co1–Co1", "distance_Å": 3.88, "neighbours": 2, "J_meV": 19.1}, {"pair": "Co1–Co1", "distance_Å": 4.78, "neighbours": 6, "J_meV": 8.1}]}, "structure": {"cell": {"a": 4.784, "c": 7.765}, "sites": [["Ta", "4f", "1/3", "2/3", 0.0585], ["Co", "2a", 0, 0, 0], ["Co", "6h", 0.8298, 0.6596, 0.25]], "relaxed_in": "r²SCAN", "starting_structure": "a calculated one from the Materials Project"}, "ground_state": {"method": "r²SCAN", "program": "dft", "energy_above_hull_meV_per_atom": 38, "magnetic_order": "ferromagnetic", "kind_of_order_is_decided_in_this_method": false}, "notes_on_the_results": {"notes": ["In this calculation it is a metal.", "All of one atom's couplings add up to: Co1 +335, Co2 +227 meV. The model fades them out between 12 and 24 Å, and each sum is of the faded ones, though the chief couplings are given whole.", "In the model this order is stable against every small turn, so no spiral, canting or other order lies lower.", "Couplings that oppose this order cancel 36% of those that favour it. The Monte Carlo's figure is sensitive to errors in that share.", "The magnons are from linear spin-wave theory without anisotropy. Their stiffness is the geometric mean of three principal values that run from 280 to 640 meV Å². The higher magnons would be broadened by the electrons' spin flips.", "The response is on a k-mesh of 847 points, with a smearing of 0.1 eV.", "A metal's distant couplings converge slowly. In our test on 142 metals of up to 16 atoms, by the force theorem, a k-mesh 1.5 times as fine, with the couplings faded out by 36 Å, changed the mean-field temperature by a median 1%. It changed those stiffnesses and magnon speeds that we would give as values by a median 3%, and one in ten by over 14%, and it reversed the order's stability against small turns in 9 of the metals.", "The remaining notes are on the crystal's structure and ground state.", "Another structure of this formula, one built by analogy in space group I4/mmm, lies 16 meV per atom below the crystal.", "The magnetic order is undecided, since the lowest states are too close to rank with confidence."]}, "run_times": {"this_property": ["r²SCAN single point (12 atoms, 144 k-points, spin-polarised, light settings): 31 s on 4 vCPUs (AMD EPYC).", "r²SCAN single point with exchange couplings (12 atoms, 847 k-points, spin-polarised): 17 min on 8 vCPUs (Intel Xeon).", "UppASD, classical Heisenberg Monte Carlo temperature scan with the model's ground state and spin waves (8 spins and 12,000 couplings per cell, supercells of some thousands of spins): 9.3 min on 4 vCPUs (AMD EPYC).", "Together these used 2.9 vCPU-hours."]}}